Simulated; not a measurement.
{"subject": "Diffusion of one C adatom on bare monoclinic HfO₂(-111)", "series": ["Adatoms on bare monoclinic HfO₂(-111), in which the adatom changes", "C adatoms on bare faces of compounds and semiconductors, in which the substrate changes"], "substrate": "The cell has Hf₃₆O₇₂ and one adatom, in 11.87 × 12.09 Å at 114°, and is 24.3 Å high. The slab was cut from the bulk crystal, with 3 trilayers, of which the lowest is held. Its back is bare. Its lattice constants are r²SCAN+rVV10's. The clean slab was relaxed in each semilocal method, also from one random shake, which found nothing lower by over 0.02 eV.", "method": {"r²SCAN+rVV10": "Plane-wave PAW in the DFT code, with a cutoff of 570 eV (the middle of a smooth one), 2 × 2 k-points centred on Γ, Gaussian smearing of 0.01 eV extrapolated to zero, and a dipole correction. Spin is collinear, with a free moment. Each site and saddle is converged to 0.03 eV/Å on DFT's own forces, and each saddle's DFT curvature along its path is negative or nearly zero, unless a doubt says otherwise. Forces had an SCF tolerance of 1e-6 eV an atom, which is looser than the default. Each energy had the default, and the program's search for lower electronic states.", "rev-vdW-DF2": "Converged in the same way in the same cell, with a cutoff of 510 eV. Its points began at r²SCAN+rVV10's, and it had no search of its own for other sites or paths.", "PBEsol": "Converged in the same way in the same cell, with a cutoff of 510 eV. Its points began at r²SCAN+rVV10's, and it had no search of its own for other sites or paths.", "HSE06+D3(BJ)": "Single points on r²SCAN+rVV10's structures, at 510 eV, with the search for lower electronic states. D3 has its published weights, under which its coefficients can jump along a path, so the barriers are HSE06's without it. Only each route's highest saddle was repeated.", "search": "The learned potential PET-MAD-S v1.6.0 and then PET-OMat-S v1.0.0, corrected to this case's 262 r²SCAN+rVV10 points, proposed the structures. From 31 unlike places it found 13 sites and traced 29 paths between sites. Exchange with the surface's atoms isn't covered. Every energy here is DFT's, but which sites a saddle joins, and the stability of each point in other directions, rest on that corrected potential. One more round let routes stop at minima beneath the surface that lie above the lowest site, and gave no clearly lower route on the corrected potential.", "left_out": "The energies have no zero-point or thermal part, and no spin–orbit coupling. The cell is neutral, and the surface has no defects but those named."}, "known_errors": ["Against 87 measured barriers on flat faces, mostly of metals, r²SCAN+rVV10's median error is 26% (0.08 eV), more often too high than too low, which misses our mark of 20%. Between cases that share an adatom or a substrate and differ by over 0.1 eV, it has the right order in 169 of 186 pairs, with a mean error of 47% of the mean difference. The measurements have errors too, and those of different laboratories sometimes differ severalfold. Only 9 of them aren't on metals (Ge(001), Si(001), TiO2(110), graphene), and there the median error is 31% (0.09 eV), or 26% in PBEsol.", "Against 26 measured adsorption energies of metal atoms, nearly all on metals, r²SCAN+rVV10's median error is 26% (0.53 eV; always guessing the measured median gives 15%), and it binds too strongly in 21. That misses our mark of 10%.", "A harder search from other starts, begun on another potential, was made for 19 random cases of this sort (4 slower ones, on the less symmetric faces above all, had not ended, and may do worse). It changed 1 of 18 barriers by over 0.03 eV (+0.12 eV), and 3 more had a value in only one of the searches. Rearranged structures are only met by chance, and it met one over 0.1 eV below the usual search's lowest in 4 of those cases. In one its lowest site was 0.1 eV (3%) lower.", "Thicker or wider slabs of this sort weren't tried with an adatom."], "meanings": "An adsorption energy is from the clean slab and the free atom, and is negative where the atom binds. A barrier for hopping is the highest saddle on the lowest route that was found from the adatom's lowest site to a copy of it, less that site's energy. A structure counts as rearranged, and not as a site, if an atom of the slab has left its place, or if the adatom lies over 2 Å below where it would touch the slab from above (by covalent radii).", "doubts": ["Some of these results are doubtful; see the notes after them."], "energies_eV": {"barrier for hopping, in the easiest direction": {"r²SCAN+rVV10": 1.603, "rev-vdW-DF2": 1.74, "PBEsol": 1.73, "HSE06": 1.724}, "barrier for hopping, in any other direction": {"r²SCAN+rVV10": 2.79, "rev-vdW-DF2": 2.613, "PBEsol": 2.636, "HSE06": 3.005}, "adsorption energy": {"r²SCAN+rVV10": -3.898, "rev-vdW-DF2": -4.147, "PBEsol": -4.643, "HSE06+D3(BJ)": -4.049}, "adsorption energy in the rearranged structure": {"r²SCAN+rVV10": -4.049}}, "agreement_between_methods": ["The barrier for hopping spans 0.137 eV among these 4 methods, or 8% of their mean size.", "The adsorption energy spans 0.745 eV among these 4 methods, or 18% of their mean size.", "They agree on the sign of each energy that more than one of them gives."], "routes_in_r²SCAN+rVV10": {"barrier for hopping, in the easiest direction": "On the corrected potential the route has 7 moves, of 2.0, 1.0, 1.1, 0.8, 1.1, 0.6 and 1.8 Å, and advances by (-0.6, -7.4) Å.", "barrier for hopping, in any other direction": "On the corrected potential the route has 3 moves, of 3.6, 2.7 and 0.9 Å, and advances by (5.6, -3.7) Å."}, "sites_and_saddles_in_r²SCAN+rVV10": {"lowest site": {"nearest_neighbours_A": "1 O at 1.22, 1 Hf at 2.15, 1 Hf at 2.34", "height_over_the_clean_slab's_outermost_atom_A": 0.41, "most_displaced_atom_of_the_slab": "O, by 1.28 Å, with its neighbours 1 C at 1.22, 1 Hf at 2.26 Å", "adatom's_Bader_charge_e": 0.23, "adatom's_Hirshfeld_moment_muB": 0.0, "highest_filled_and_lowest_empty_level_at_the_sampled_k_points_from_the_vacuum_eV": {"r²SCAN+rVV10": [-4.51, -3.07], "HSE06+D3(BJ)": [-4.91, -2.51]}, "atoms_around_the_adatom_A": "C 0.00 0.00 0.00; O 0.96 -0.62 0.44; Hf -1.40 0.90 -1.35; Hf 1.26 -0.83 -1.79; O -0.01 2.47 -1.29; O -2.49 -1.03 -1.01; O 0.07 -2.48 -1.51; O -0.35 0.10 -2.90; O 2.29 1.04 -2.31; O 3.22 -0.95 -0.93; O -2.48 2.78 -0.88; Hf -1.94 -3.09 -1.58; Hf 1.88 3.05 -1.85"}, "saddle of the hop in the easiest direction": {"energy_over_the_lowest_site_eV": 1.603, "nearest_neighbours_A": "1 O at 1.28, 1 Hf at 2.24", "height_over_the_clean_slab's_outermost_atom_A": 0.44, "most_displaced_atom_of_the_slab": "O, by 1.38 Å, with its neighbours 1 Hf at 1.90, 1 Hf at 2.08 Å", "adatom's_Bader_charge_e": 0.12, "adatom's_Hirshfeld_moment_muB": 0.95, "cell's_moment_muB": 2.0, "highest_filled_and_lowest_empty_level_at_the_sampled_k_points_from_the_vacuum_eV": {"r²SCAN+rVV10": [-4.29, -3.21], "HSE06+D3(BJ)": [-4.64, -2.82]}, "adatom's_rough_share_of_the_motion_along_the_path": 0.61, "atoms_around_the_adatom_A": "C 0.00 0.00 0.00; O 1.28 0.04 -0.10; Hf -0.94 1.58 -1.29; O -2.58 0.64 -0.43; O 0.82 -1.93 -1.79; O 0.26 0.67 -2.79; Hf 2.06 -0.31 -2.01; Hf -1.13 -2.55 -1.59; O 0.61 3.14 -1.25; O 3.81 -0.32 -0.94; O -2.47 1.62 -2.70; O -1.85 3.49 -0.90; O 2.93 1.68 -2.38"}, "saddle of the hop in another direction": {"energy_over_the_lowest_site_eV": 2.79, "nearest_neighbours_A": "1 O at 1.60, 1 O at 1.64, 1 Hf at 2.18", "height_over_the_clean_slab's_outermost_atom_A": 0.52, "most_displaced_atom_of_the_slab": "O, by 0.51 Å", "adatom's_Bader_charge_e": -0.03, "adatom's_Hirshfeld_moment_muB": 0.0, "highest_filled_and_lowest_empty_level_at_the_sampled_k_points_from_the_vacuum_eV": {"r²SCAN+rVV10": [-4.21, -2.74], "HSE06+D3(BJ)": [-4.53, -2.34]}, "adatom's_rough_share_of_the_motion_along_the_path": 0.6, "atoms_around_the_adatom_A": "C 0.00 0.00 0.00; O 1.34 0.52 -0.69; O -1.16 1.08 -0.45; Hf -0.33 0.28 -2.13; O -1.66 -1.29 -2.15; O 0.87 -1.50 -2.68; O 0.66 2.25 -2.52; Hf 2.69 -1.72 -1.38; Hf 2.64 1.83 -1.67; Hf -0.42 -3.04 -1.93; Hf -2.90 1.98 -1.39; O -2.00 1.36 -3.02; O 1.48 -3.52 -1.08; O 3.83 0.05 -1.43"}, "rearranged structure": {"energy_over_the_lowest_site_eV": -0.151, "nearest_neighbours_A": "1 O at 1.27, 1 Hf at 2.32, 1 Hf at 2.40", "height_over_the_clean_slab's_outermost_atom_A": -0.04, "most_displaced_atom_of_the_slab": "O, by 1.40 Å, with its neighbours 1 C at 1.27, 1 Hf at 2.14 Å", "adatom's_Bader_charge_e": -0.03, "adatom's_Hirshfeld_moment_muB": 0.84, "cell's_moment_muB": 2.0, "highest_filled_and_lowest_empty_level_at_the_sampled_k_points_from_the_vacuum_eV": {"r²SCAN+rVV10": [-5.11, -3.65]}, "atoms_around_the_adatom_A": "C 0.00 0.00 0.00; O 0.34 -1.09 0.56; Hf -1.84 0.26 -1.38; Hf 1.33 1.80 -0.86; Hf 0.77 -2.44 -1.05; O -0.53 1.76 -2.08; O -1.24 -1.75 -1.80; O 2.82 0.84 0.03; O 2.74 -1.72 -1.10; O 2.23 0.94 -2.45; O 0.19 3.62 -0.42; O -2.94 2.03 -1.19; O -3.71 -0.30 -0.87; O -0.48 -3.93 -0.40; O -2.14 0.10 -3.45; Hf 3.88 -0.01 -1.38; O 0.76 -2.63 -3.08; O 0.29 -0.13 -4.15"}}, "clean_surface": {"band_edges_on_a_Γ_centred_2x2_mesh_from_the_vacuum_eV": {"r²SCAN+rVV10": [-6.84, -2.36], "HSE06+D3(BJ)": [-7.53, -1.91]}, "the_same_at_the_k_points_of_the_adatom's_runs,_which_can_miss_the_edges": {"r²SCAN+rVV10": [-6.84, -2.36], "HSE06+D3(BJ)": [-7.53, -1.91]}}, "free_atom": {"moment_muB": {"r²SCAN+rVV10": 2.0, "rev-vdW-DF2": 2.0, "PBEsol": 2.0, "HSE06+D3(BJ)": 2.0}}, "notes_on_the_results": {"doubts": ["The search in r²SCAN+rVV10 ended with a site or path that DFT hadn't converged and that might change a barrier.", "In r²SCAN+rVV10 the routes are those of an earlier round of the search. The last round's corrected potential lost one of them, or put its site or top at a point that DFT hadn't converged, within 0.1 eV.", "r²SCAN+rVV10 converged on a lower saddle than the one given, which the search's last paths don't include, so it may have missed a lower route.", "The search met a structure in which the atom has gone beneath the surface, or displaced or reacted with its atoms, and which is 0.15 eV lower in r²SCAN+rVV10. So any barriers are those of a metastable adatom, and the barrier to that structure, which wasn't calculated, may be lower.", "In r²SCAN+rVV10 a path between sites that is lower than the hop leads down into a rearranged structure, on the corrected potential. It wasn't counted as a hop, so the atom may well sink or react before it hops, and no rates are given.", "In r²SCAN+rVV10, rev-vdW-DF2, PBEsol and HSE06+D3(BJ) the spin differs between a site and its saddle. The barrier assumes that it changes freely, and a crossing of the two states elsewhere on the path could lie higher."]}, "run_times": ["r²SCAN+rVV10 relaxation of a clean slab (108 atoms): 314 s on 16 vCPUs (AMD EPYC).", "search for sites and paths on the learned potential PET-MAD-S v1.6.0 (109 atoms): 1,709 s on 16 vCPUs (AMD EPYC).", "r²SCAN+rVV10 single points that steer the search in the DFT code, 35 runs (109 atoms): 222 to 2,260 s each on 16 vCPUs (AMD EPYC, AMD EPYC 9755, Intel Xeon, Intel Xeon 6975P-C, Intel Xeon Platinum 8488C).", "search for sites and paths on the learned potential PET-OMat-S v1.0.0, corrected to the DFT points so far, 13 runs (109 atoms): 3,390 to 18,564 s each on 16 vCPUs (AMD EPYC, Intel Xeon).", "r²SCAN+rVV10 points that settle a minimum, and its search for lower states, in the DFT code, 4 runs (109 atoms): 1,344 to 6,213 s each on 16 vCPUs (AMD EPYC).", "r²SCAN+rVV10 points that settle a saddle, and its search for lower states, in the DFT code, 6 runs (109 atoms): 1,459 to 10,399 s each on 16 vCPUs (AMD EPYC, Intel Xeon).", "r²SCAN+rVV10 single points that steer the search in the DFT code, 7 runs (109 atoms): 16 to 30 s each on one H100.", "r²SCAN+rVV10 points that settle a saddle, and its search for lower states, in the DFT code, 11 runs (109 atoms): 82 to 277 s each on one H100.", "r²SCAN+rVV10 points that settle a minimum, and its search for lower states, in the DFT code, 4 runs (109 atoms): 64 to 141 s each on one H100.", "r²SCAN+rVV10 single point of a clean slab, with the search for lower states, in the DFT code (108 atoms): 227 s on 16 vCPUs (AMD EPYC).", "r²SCAN+rVV10 states of a free atom in the DFT code (1 atoms): 98 s on 8 vCPUs (Intel Xeon).", "r²SCAN+rVV10 single point of a clean slab, for its band edges, in the DFT code (108 atoms): 9 s on one H200.", "r²SCAN+rVV10 single points for the adatom's vibrations in the DFT code, 3 runs (109 atoms): 22 to 35 s each on one H100.", "rev-vdW-DF2 relaxation of a clean slab, 2 runs (108 atoms): 100 to 185 s each on 16 vCPUs (AMD EPYC, Intel Xeon 6975P-C).", "rev-vdW-DF2 single point of a clean slab, with the search for lower states, in the DFT code (108 atoms): 292 s on 16 vCPUs (Intel Xeon).", "rev-vdW-DF2 states of a free atom in the DFT code (1 atoms): 228 s on 8 vCPUs (AMD EPYC 9755).", "rev-vdW-DF2 points that settle a minimum, and its search for lower states, in the DFT code (109 atoms): 36 s on one H100.", "rev-vdW-DF2 points that settle a saddle, and its search for lower states, in the DFT code, 2 runs (109 atoms): 54 to 61 s each on one H100.", "PBEsol relaxation of a clean slab, 2 runs (108 atoms): 100 to 491 s each on 16 vCPUs (Intel Xeon, Intel Xeon 6975P-C).", "PBEsol single point of a clean slab, with the search for lower states, in the DFT code (108 atoms): 836 s on 16 vCPUs (Intel Xeon).", "PBEsol states of a free atom in the DFT code (1 atoms): 78 s on 8 vCPUs (Intel Xeon).", "PBEsol points that settle a minimum, and its search for lower states, in the DFT code (109 atoms): 61 s on one H100.", "PBEsol points that settle a saddle, and its search for lower states, in the DFT code, 2 runs (109 atoms): 63 to 83 s each on one H100.", "HSE06+D3(BJ) single point of a clean slab, with the search for lower states, in the DFT code (108 atoms): 1,748 s on 32 vCPUs (AMD EPYC).", "HSE06+D3(BJ) states of a free atom in the DFT code (1 atoms): 157 s on 8 vCPUs (AMD EPYC 9755).", "HSE06+D3(BJ) single point of a clean slab, for its band edges, in the DFT code (108 atoms): 179 s on 32 vCPUs (AMD EPYC).", "HSE06+D3(BJ) single points, with the search for lower states, in the DFT code (109 atoms): 239 s on one H100."]}